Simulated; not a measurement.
{"formula": "MnAuAl2", "space_group": "P4/mmm", "property": "plasma frequency and Fermi velocity", "method": {"name": "r²SCAN", "program": "The DFT code and BoltzTraP2 26.3.1", "known_error": "In our tests on 28 metals, its plasma frequencies missed the measured ones by 13% in the median and were mostly too high, most of all in the magnets Fe and FeSn, at 1.7 and 2.6 times the measured."}, "notes": ["BoltzTraP2 interpolated the bands from 308 irreducible k-points. The sums over the Fermi surface are at 300 K, without spin–orbit coupling. The plasma frequency is Drude's, unscreened. All electrons are taken to have one mean free path λ, which isn't calculated. Correlations that make electrons heavier are left out.", "These are the figures of the magnetic order that is given, and can change much with that order.", "The remaining notes are on the crystal's structure and ground state.", "r²SCAN can give a metal moments that are too large, or that the real one lacks, and can choose the wrong order."], "structure": {"cell": {"a": 4.01, "c": 3.718}, "sites": [["Mn", "1a", 0, 0, 0], ["Au", "1c", 0.5, 0.5, 0], ["Al", "2e", 0, 0.5, 0.5]], "relaxed_in": "r²SCAN", "starting_structure": "a calculated one from the Alexandria database"}, "values": {"plasma_frequency_eV": 6.36, "rms_fermi_velocity_1e5_m_per_s": 8.22, "resistivity_times_mean_free_path_1e-16_ohm_m2": 11.0, "lowest_plasma_frequency_eV": 6.1, "highest_plasma_frequency_eV": 6.84, "resistivity_times_mean_free_path_along_best_axis_1e-16_ohm_m2": 9.72, "resistivity_times_mean_free_path_along_worst_axis_1e-16_ohm_m2": 11.8, "spin_polarisation_of_current_percent": 36}, "ground_state": {"method": "r²SCAN", "program": "dft", "energy_above_hull_meV_per_atom": 68, "magnetic_order": "ferromagnetic"}, "notes_on_the_results": {"notes": ["The plasma frequency is 6.10 eV in the ab plane and 6.84 along c, with a root mean square of 6.36.", "The resistivity times λ is 11.8 × 10⁻¹⁶ Ω m² in the ab plane and 9.72 along c, with a harmonic mean of 11.0.", "The mean plasma frequency is 5.24 eV for the majority spin and 3.61 eV for the minority spin, which add in squares. In these sums the two spins have 0.13 and 0.21 states per eV and atom, with root-mean-square velocities of 11.0 and 5.92 × 10⁵ m/s. With one relaxation time, the current's spin polarisation is 36%, in favour of the majority spin."]}, "run_times": {"this_property": ["r²SCAN single point with band energies, 3 runs (4 atoms, 3,456 k-points, spin-polarised): from 7 s (bands at 125 k-points) to 12 s (bands at 320 k-points) on 16 vCPUs (AMD EPYC), summing to 29 s.", "BoltzTraP2, band interpolation and Boltzmann transport, 2 runs (4 atoms, 6 bands): 13 s (308 irreducible k-points) and 15 s (125 irreducible k-points) on 4 vCPUs (AMD EPYC).", "Together these used 9.6 vCPU-minutes."]}}